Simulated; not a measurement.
{"fragment": "cyclo[CH(CH(CH3)2)CH2CH2CH(CH3)CH2CH2]", "formula": "C10H20", "face": "Ru(10-15)", "about": "Part of a network of reactions for the thermal atomic layer deposition of Ru on itself. The slab was cut from the crystal at rev-vdW-DF2's lattice (a = 2.711, c = 4.276 Å), and is 7.2 Å thick, with its lowest 50% of atoms held. It has narrow (0001) terraces, between steps of both close-packed sorts. In rev-vdW-DF2's tests of this slab with Cl, CO and an adatom, a finer k-mesh than the energies' moved an energy of adsorption by up to 0.01 eV (0.6%), a wider cell (where the site was the same) by 0.01 eV (0.6%), and more held layers by 0.13 eV (7.0%), where the percentages are of those energies' mean size.", "method": "Plane-wave PAW DFT. rev-vdW-DF2 made the structures and vibrations, from starts that learned potentials proposed, and r²SCAN+rVV10, optB88-vdW and RPBE are single points on those structures. optB88-vdW is close kin to rev-vdW-DF2, so their agreement shows little, and RPBE has no dispersion, so it binds large fragments too weakly. A star marks what is adsorbed. Each fragment is alone in its cell on a clean face, where a film that grows is crowded and rough. Energies are electronic, with no zero-point energy unless they say so. The slab is Ru100, with its lowest 50 atoms held, in a cell of 1.69 nm² by 25 Å, with a dipole correction. Its k-mesh is 2×2 shifted for structures and 2×2 shifted for energies, which are extrapolated from a Gaussian smearing of 0.2 eV. Each energy had a search for lower electronic states. rev-vdW-DF2's also tested for a magnet, and the other methods have spin only where it found one. Free molecules and solids were relaxed in rev-vdW-DF2 too, in cells and meshes of their own, and each method has one cutoff for them and the slab. Atoms count as bonded within 1.22 times the sum of their covalent radii plus 0.1 Å, and hollows of different stacking aren't told apart. Wavenumbers are with the slab held still, so by the reduced mass the stretch of a bond to one of its atoms is too low, by up to about half where that atom is much the lighter.", "search": "The learned potential PET-MAD relaxed 112 starts, which were made by docking it at random sites. It then tried 96 changes to the lowest. Another learned potential relaxed 144 more starts. DFT relaxed 4 of the proposed structures.", "known_errors": ["Against 9 binding energies of H, O and small molecules on Ru, Rh and Ir, derived from measurements, the mean absolute error was 0.33 eV (29% of the mean size) in rev-vdW-DF2, 0.49 (43%) in r²SCAN+rVV10, 0.33 (29%) in optB88-vdW and 0.29 (25%) in RPBE. In rev-vdW-DF2, all of them were too strong. RPBE's error is mostly that of NH₃ and two alkanes, which it binds too weakly or not at all. In rev-vdW-DF2, 7 differences between them of over 0.2 eV (0.61 on average) were 25% off, and 100% had the right sign. So rev-vdW-DF2 missed our pass mark (0.2 eV and 25%, with differences under 50% off and 85% right in sign). Trends between faces are barely tested. No measured case had a halogen, a precursor or a large ligand, or was on Mo or a compound.", "A random 75 early fragments were searched again, about three times as hard and from another seed. In rev-vdW-DF2 that found a state over 0.1 eV lower (3% of a mean formation energy) in 6 of them, by at most 0.8 eV. The larger ones among them had had about 50 to 65 starts on PET-MAD, where later ones have 112."], "adsorption_energy_eV": {"reaction": "cyclo[CH(CH(CH3)2)CH2CH2CH(CH3)CH2CH2](g) → cyclo[CH(CH(CH3)2)CH2CH2CH(CH3)CH2CH2]*", "rev-vdW-DF2": -1.31, "r²SCAN+rVV10": -1.7, "optB88-vdW": -1.41, "RPBE": 0.48, "range": "2.18 eV, 178% of their mean size (0.39 eV without RPBE)", "signs": "differ, but only by RPBE's"}, "formation_energy_eV": {"reaction": "10 CH4(g) → cyclo[CH(CH(CH3)2)CH2CH2CH(CH3)CH2CH2]* + 10 H2(g)", "rev-vdW-DF2": 4.92, "r²SCAN+rVV10": 5.4, "optB88-vdW": 4.82, "RPBE": 8.53, "range": "3.71 eV, 63% of their mean size (0.58 eV without RPBE)", "signs": "agree"}, "desorption": {"about": "Whole, by detailed balance with an ideal gas, assuming that every collision sticks with no barrier, on 15 sites a nm². It may react sooner. The adsorbate's atoms vibrate harmonically on a rigid slab, with imaginary modes and those under 50 cm⁻¹ raised to that, which understates the entropy of what is loosely bound.", "°C": [200, 300, 400], "rev-vdW-DF2_zero_point_change_on_adsorbing_eV": -0.12, "free_energy_of_adsorption_at_10_Pa_eV": {"rev-vdW-DF2": [-0.08, 0.2, 0.46], "r²SCAN+rVV10": [-0.47, -0.2, 0.07], "optB88-vdW": [-0.18, 0.09, 0.36]}, "log10_rate_constant_per_s": {"rev-vdW-DF2": [3.0, 5.5, 7.2], "r²SCAN+rVV10": [-1.2, 2.1, 4.3], "optB88-vdW": [1.9, 4.6, 6.4], "range": [4.2, 3.4, 2.9]}, "unbound_at_this_structure_or_too_weakly_bound_for_a_rate_in": ["RPBE"]}, "in_rev-vdW-DF2": {"bonded": "C to 1 Ru; H to 1 Ru", "bonds_to_the_slab_Å": {"C7–Ru(s)": [2.54], "H9–Ru(s)": [2.01]}, "own_bonds_Å": {"C1–C5": 1.53, "C5–C7": 1.53, "C7–H9": 1.14, "C7–C10": 1.53, "C10–C13": 1.53, "C13–C15": 1.55, "C15–C17": 1.53, "C15–C21": 1.53, "C13–C25": 1.54, "C5–C28": 1.53, "C25–C28": 1.53}, "bader_charge_e": -0.02, "bader_charges_e": {"C1": -0.05, "C5": 0.07, "C7": -0.04, "C10": 0.04, "C13": 0.04, "C15": 0.07, "C17": 0.01, "C21": 0.02, "C25": 0.04, "C28": 0.03}, "work_function_eV": {"clean": 4.87, "with_it": 4.15}, "d_band_centre_of_the_bonded_atoms_when_clean_eV": -1.33, "largest_move_of_a_slab_atom_Å": 0.04, "wavenumbers_cm-1": "29 48 54 67 77 88 105 120 180 206 225 243 253 298 312 338 361 400 422 455 478 492 566 754 784 813 847 877 885 902 919 935 945 968 987 1007 1035 1045 1070 1080 1096 1137 1142 1155 1182 1199 1223 1229 1257 1271 1280 1283 1288 1300 1306 1309 1324 1327 1343 1352 1388 1397 1402 1416 1419 1428 1431 1450 1455 1474 2445 2635 2731 2745 2762 2824 2839 2845 2852 2872 2880 2894 2910 2950 2968 2971 2979 2994 3006 3023", "poses_and_their_eV_above_it_on_the_structures_mesh": [["C to 1 Ru; H to 1 Ru", 0.0], ["no bond to the slab", 0.01], ["no bond to the slab", 0.14]], "structure_Å": "C1 0.00 0.00 2.34; H2 -0.56 -0.06 1.36; H3 -0.61 0.67 2.96; H4 1.00 0.48 2.23; C5 0.12 -1.41 2.92; H6 0.50 -1.32 3.96; C7 1.11 -2.28 2.15; H8 2.11 -1.79 2.11; H9 0.65 -2.39 1.10; C10 1.24 -3.70 2.70; H11 1.70 -3.67 3.70; H12 1.94 -4.26 2.05; C13 -0.11 -4.42 2.76; H14 -0.47 -4.54 1.70; C15 -0.01 -5.84 3.37; H16 0.25 -5.71 4.44; C17 1.09 -6.68 2.71; H18 0.94 -6.74 1.62; H19 2.10 -6.27 2.87; H20 1.08 -7.71 3.10; C21 -1.34 -6.59 3.29; H22 -2.15 -6.10 3.84; H23 -1.23 -7.62 3.68; H24 -1.66 -6.67 2.23; C25 -1.14 -3.55 3.50; H26 -0.87 -3.51 4.57; H27 -2.14 -4.01 3.44; C28 -1.24 -2.12 2.95; H29 -1.63 -2.15 1.91; H30 -1.96 -1.54 3.54; Ru(s) 2.09 -1.72 -0.12"}, "run_times": ["a search for a fragment's poses with the learned potential PET-MAD (130 atoms): 1,491 s on 16 vCPUs (Intel Xeon).", "relaxations with a learned potential, and not DFT (130 atoms): 35 s on one shared H100.", "rev-vdW-DF2 relaxation of a slab, 5 runs (100 to 130 atoms): 60 to 860 s each on 16 vCPUs (AMD EPYC, Intel Xeon).", "rev-vdW-DF2 single point on a slab, with a search for lower electronic states, 4 runs (100 to 130 atoms): 44 to 722 s each on 16 vCPUs (AMD EPYC).", "r²SCAN+rVV10 single point on a slab, with a search for lower electronic states, 2 runs (100 to 130 atoms): 226 to 785 s each on 16 vCPUs (AMD EPYC, Intel Xeon).", "optB88-vdW single point on a slab, with a search for lower electronic states, 2 runs (100 to 130 atoms): 54 to 158 s each on 16 vCPUs (AMD EPYC, Intel Xeon).", "RPBE single point on a slab, with a search for lower electronic states, 2 runs (100 to 130 atoms): 59 to 253 s each on 16 vCPUs (Intel Xeon).", "rev-vdW-DF2 force constants of an adsorbate by finite differences in the DFT code, 5 runs (130 atoms): 1,351 to 4,839 s each on 16 vCPUs (AMD EPYC, Intel Xeon)."]}